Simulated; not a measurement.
{"series": "exchange with a surface group, as the crystal changes (reaction: H₂(g) + C₂H₅* → H* + C₂H₆(g); face: (0001); cover of the other sites: H; other atom's group: H)", "what_changes": "the crystal", "about": "These values are gathered from the members' own records, and the series may have further members that aren't given here. A pair of members is compared in the methods that have both. The methods disagree on it if two put it in opposite orders, each by more than any stated margin, and it's otherwise too close to tell if one is within that margin. Signs are counted likewise. A percentage is null where the mean size is within the margin. Agreement between methods doesn't show that they're right.", "quantities": [{"quantity": "the barrier from the lowest earlier minimum on the surface to the saddle, in eV", "methods_and_checks": ["Plane-wave PAW DFT on slabs in the DFT code, with no zero-point terms. A learned potential proposed the structures, r²SCAN+rVV10 converged them, and any other method is a single point on those. This sort of step hasn't been checked against measurements. Where 17 of our saddles' energies from the gas were set against experiments, mostly for small molecules on silicon and metals, r²SCAN+rVV10 was off by 0.38 eV on average (70% of their mean size), and too low in 16. On the same structures the error was 0.30 eV (55%) in rev-vdW-DF2, 0.28 eV (51%) in RPBE. RPBE has no dispersion term, so can put a state that dispersion binds, as it does a large adsorbed molecule, far too high. The methods' agreement is therefore also counted without it."], "members": [{"member": "AlN, at a surface Al atom, with one top atom in four uncovered", "note": "Its own record lists a doubt.", "r²SCAN+rVV10": 0.9, "HSE06-D3(BJ)": 0.92, "rev-vdW-DF2": 0.83, "RPBE": 0.69, "ωB97M-V": 1.1}, {"member": "GaN, at a surface Ga atom, with one top atom in four uncovered", "r²SCAN+rVV10": 1.01, "HSE06-D3(BJ)": 1.03, "rev-vdW-DF2": 1.0, "RPBE": 0.93, "ωB97M-V": 1.28}, {"member": "InN, at a surface In atom, with one top atom in four uncovered", "r²SCAN+rVV10": 0.98, "HSE06-D3(BJ)": 1.01, "rev-vdW-DF2": 0.99, "RPBE": 0.98, "ωB97M-V": 1.25}], "agreement": {"margin": 0.03, "all methods but RPBE": {"on_each_member's_sign": {"agree": 3, "disagree": 0}, "on_each_pair's_order": {"agree": 2, "disagree": 0, "too_close_to_tell": 1}}, "all methods": {"on_each_member's_sign": {"agree": 3, "disagree": 0}, "on_each_pair's_order": {"agree": 2, "disagree": 0, "too_close_to_tell": 1}}, "HSE06-D3(BJ) against r²SCAN+rVV10": {"on_each_member's_sign": {"agree": 3, "disagree": 0}, "on_each_pair's_order": {"agree": 2, "disagree": 0, "too_close_to_tell": 1}, "mean_difference": 0.0233, "mean_absolute_difference_as_percent_of_the_mean_size": 2.4, "mean_absolute_difference_in_changes_between_members_as_percent_of_their_mean_size": 9.1}, "rev-vdW-DF2 against r²SCAN+rVV10": {"on_each_member's_sign": {"agree": 3, "disagree": 0}, "on_each_pair's_order": {"agree": 2, "disagree": 0, "too_close_to_tell": 1}, "mean_difference": -0.0233, "mean_absolute_difference_as_percent_of_the_mean_size": 3.1, "mean_absolute_difference_in_changes_between_members_as_percent_of_their_mean_size": 72.7}, "ωB97M-V against r²SCAN+rVV10": {"on_each_member's_sign": {"agree": 3, "disagree": 0}, "on_each_pair's_order": {"agree": 2, "disagree": 0, "too_close_to_tell": 1}, "mean_difference": 0.247, "mean_absolute_difference_as_percent_of_the_mean_size": 25.6, "mean_absolute_difference_in_changes_between_members_as_percent_of_their_mean_size": 63.6}, "RPBE against r²SCAN+rVV10": {"on_each_member's_sign": {"agree": 3, "disagree": 0}, "on_each_pair's_order": {"agree": 2, "disagree": 0, "too_close_to_tell": 1}, "mean_difference": -0.0967, "mean_absolute_difference_as_percent_of_the_mean_size": 10.0, "mean_absolute_difference_in_changes_between_members_as_percent_of_their_mean_size": 190.9}}}, {"quantity": "the largest rise on the whole way from the reactants to the products, any desorption included, in eV", "methods_and_checks": ["Plane-wave PAW DFT on slabs in the DFT code, with no zero-point terms. A learned potential proposed the structures, r²SCAN+rVV10 converged them, and any other method is a single point on those. This sort of step hasn't been checked against measurements. Where 17 of our saddles' energies from the gas were set against experiments, mostly for small molecules on silicon and metals, r²SCAN+rVV10 was off by 0.38 eV on average (70% of their mean size), and too low in 16. On the same structures the error was 0.30 eV (55%) in rev-vdW-DF2, 0.28 eV (51%) in RPBE. RPBE has no dispersion term, so can put a state that dispersion binds, as it does a large adsorbed molecule, far too high. The methods' agreement is therefore also counted without it."], "members": [{"member": "AlN, at a surface Al atom, with one top atom in four uncovered", "note": "Its own record lists a doubt.", "r²SCAN+rVV10": 0.9, "HSE06-D3(BJ)": 0.92, "rev-vdW-DF2": 0.83, "RPBE": 0.69, "ωB97M-V": 1.1}, {"member": "GaN, at a surface Ga atom, with one top atom in four uncovered", "r²SCAN+rVV10": 1.01, "HSE06-D3(BJ)": 1.03, "rev-vdW-DF2": 1.0, "RPBE": 0.97, "ωB97M-V": 1.28}, {"member": "InN, at a surface In atom, with one top atom in four uncovered", "r²SCAN+rVV10": 0.98, "HSE06-D3(BJ)": 1.01, "rev-vdW-DF2": 0.99, "RPBE": 0.98, "ωB97M-V": 1.25}], "agreement": {"margin": 0.03, "all methods but RPBE": {"on_each_member's_sign": {"agree": 3, "disagree": 0}, "on_each_pair's_order": {"agree": 2, "disagree": 0, "too_close_to_tell": 1}}, "all methods": {"on_each_member's_sign": {"agree": 3, "disagree": 0}, "on_each_pair's_order": {"agree": 2, "disagree": 0, "too_close_to_tell": 1}}, "HSE06-D3(BJ) against r²SCAN+rVV10": {"on_each_member's_sign": {"agree": 3, "disagree": 0}, "on_each_pair's_order": {"agree": 2, "disagree": 0, "too_close_to_tell": 1}, "mean_difference": 0.0233, "mean_absolute_difference_as_percent_of_the_mean_size": 2.4, "mean_absolute_difference_in_changes_between_members_as_percent_of_their_mean_size": 9.1}, "rev-vdW-DF2 against r²SCAN+rVV10": {"on_each_member's_sign": {"agree": 3, "disagree": 0}, "on_each_pair's_order": {"agree": 2, "disagree": 0, "too_close_to_tell": 1}, "mean_difference": -0.0233, "mean_absolute_difference_as_percent_of_the_mean_size": 3.1, "mean_absolute_difference_in_changes_between_members_as_percent_of_their_mean_size": 72.7}, "ωB97M-V against r²SCAN+rVV10": {"on_each_member's_sign": {"agree": 3, "disagree": 0}, "on_each_pair's_order": {"agree": 2, "disagree": 0, "too_close_to_tell": 1}, "mean_difference": 0.247, "mean_absolute_difference_as_percent_of_the_mean_size": 25.6, "mean_absolute_difference_in_changes_between_members_as_percent_of_their_mean_size": 63.6}, "RPBE against r²SCAN+rVV10": {"on_each_member's_sign": {"agree": 3, "disagree": 0}, "on_each_pair's_order": {"agree": 2, "disagree": 0, "too_close_to_tell": 1}, "mean_difference": -0.0833, "mean_absolute_difference_as_percent_of_the_mean_size": 8.7, "mean_absolute_difference_in_changes_between_members_as_percent_of_their_mean_size": 190.9}}}, {"quantity": "the saddle's energy from the gas, in eV", "methods_and_checks": ["Plane-wave PAW DFT on slabs in the DFT code, with no zero-point terms. A learned potential proposed the structures, r²SCAN+rVV10 converged them, and any other method is a single point on those. This sort of step hasn't been checked against measurements. Where 17 of our saddles' energies from the gas were set against experiments, mostly for small molecules on silicon and metals, r²SCAN+rVV10 was off by 0.38 eV on average (70% of their mean size), and too low in 16. On the same structures the error was 0.30 eV (55%) in rev-vdW-DF2, 0.28 eV (51%) in RPBE. RPBE has no dispersion term, so can put a state that dispersion binds, as it does a large adsorbed molecule, far too high. The methods' agreement is therefore also counted without it."], "members": [{"member": "AlN, at a surface Al atom, with one top atom in four uncovered", "note": "Its own record lists a doubt.", "r²SCAN+rVV10": 0.5, "HSE06-D3(BJ)": 0.5, "rev-vdW-DF2": 0.51, "RPBE": 0.58, "ωB97M-V": 0.69}, {"member": "GaN, at a surface Ga atom, with one top atom in four uncovered", "r²SCAN+rVV10": 0.77, "HSE06-D3(BJ)": 0.78, "rev-vdW-DF2": 0.83, "RPBE": 0.97, "ωB97M-V": 1.02}, {"member": "InN, at a surface In atom, with one top atom in four uncovered", "r²SCAN+rVV10": 0.8, "HSE06-D3(BJ)": 0.81, "rev-vdW-DF2": 0.86, "RPBE": 1.01, "ωB97M-V": 1.03}], "agreement": {"margin": 0.03, "all methods but RPBE": {"on_each_member's_sign": {"agree": 3, "disagree": 0}, "on_each_pair's_order": {"agree": 2, "disagree": 0, "too_close_to_tell": 1}}, "all methods": {"on_each_member's_sign": {"agree": 3, "disagree": 0}, "on_each_pair's_order": {"agree": 2, "disagree": 0, "too_close_to_tell": 1}}, "HSE06-D3(BJ) against r²SCAN+rVV10": {"on_each_member's_sign": {"agree": 3, "disagree": 0}, "on_each_pair's_order": {"agree": 2, "disagree": 0, "too_close_to_tell": 1}, "mean_difference": 0.00667, "mean_absolute_difference_as_percent_of_the_mean_size": 1.0, "mean_absolute_difference_in_changes_between_members_as_percent_of_their_mean_size": 3.3}, "rev-vdW-DF2 against r²SCAN+rVV10": {"on_each_member's_sign": {"agree": 3, "disagree": 0}, "on_each_pair's_order": {"agree": 2, "disagree": 0, "too_close_to_tell": 1}, "mean_difference": 0.0433, "mean_absolute_difference_as_percent_of_the_mean_size": 6.3, "mean_absolute_difference_in_changes_between_members_as_percent_of_their_mean_size": 16.7}, "ωB97M-V against r²SCAN+rVV10": {"on_each_member's_sign": {"agree": 3, "disagree": 0}, "on_each_pair's_order": {"agree": 2, "disagree": 0, "too_close_to_tell": 1}, "mean_difference": 0.223, "mean_absolute_difference_as_percent_of_the_mean_size": 32.4, "mean_absolute_difference_in_changes_between_members_as_percent_of_their_mean_size": 20.0}, "RPBE against r²SCAN+rVV10": {"on_each_member's_sign": {"agree": 3, "disagree": 0}, "on_each_pair's_order": {"agree": 2, "disagree": 0, "too_close_to_tell": 1}, "mean_difference": 0.163, "mean_absolute_difference_as_percent_of_the_mean_size": 23.7, "mean_absolute_difference_in_changes_between_members_as_percent_of_their_mean_size": 43.3}}}, {"quantity": "the adsorption energy, in eV", "methods_and_checks": ["Plane-wave PAW DFT on slabs in the DFT code, with no zero-point terms. A learned potential proposed the structures, r²SCAN+rVV10 converged them, and any other method is a single point on those. This sort of step hasn't been checked against measurements. Where 17 of our saddles' energies from the gas were set against experiments, mostly for small molecules on silicon and metals, r²SCAN+rVV10 was off by 0.38 eV on average (70% of their mean size), and too low in 16. On the same structures the error was 0.30 eV (55%) in rev-vdW-DF2, 0.28 eV (51%) in RPBE. RPBE has no dispersion term, so can put a state that dispersion binds, as it does a large adsorbed molecule, far too high. The methods' agreement is therefore also counted without it."], "members": [{"member": "AlN, at a surface Al atom, with one top atom in four uncovered", "note": "Its own record lists a doubt.", "r²SCAN+rVV10": -0.4, "HSE06-D3(BJ)": -0.42, "rev-vdW-DF2": -0.32, "RPBE": -0.11, "ωB97M-V": -0.41}, {"member": "GaN, at a surface Ga atom, with one top atom in four uncovered", "r²SCAN+rVV10": -0.24, "HSE06-D3(BJ)": -0.25, "rev-vdW-DF2": -0.17, "RPBE": 0.04, "ωB97M-V": -0.26}, {"member": "InN, at a surface In atom, with one top atom in four uncovered", "r²SCAN+rVV10": -0.18, "HSE06-D3(BJ)": -0.2, "rev-vdW-DF2": -0.13, "RPBE": 0.02, "ωB97M-V": -0.22}], "agreement": {"margin": 0.03, "all methods but RPBE": {"on_each_member's_sign": {"agree": 3, "disagree": 0}, "on_each_pair's_order": {"agree": 3, "disagree": 0}}, "all methods": {"on_each_member's_sign": {"agree": 1, "disagree": 1, "too_close_to_tell": 1}, "on_each_pair's_order": {"agree": 2, "disagree": 0, "too_close_to_tell": 1}}, "HSE06-D3(BJ) against r²SCAN+rVV10": {"on_each_member's_sign": {"agree": 3, "disagree": 0}, "on_each_pair's_order": {"agree": 3, "disagree": 0}, "mean_difference": -0.0167, "mean_absolute_difference_as_percent_of_the_mean_size": 6.1, "mean_absolute_difference_in_changes_between_members_as_percent_of_their_mean_size": 4.5}, "rev-vdW-DF2 against r²SCAN+rVV10": {"on_each_member's_sign": {"agree": 3, "disagree": 0}, "on_each_pair's_order": {"agree": 3, "disagree": 0}, "mean_difference": 0.0667, "mean_absolute_difference_as_percent_of_the_mean_size": 24.4, "mean_absolute_difference_in_changes_between_members_as_percent_of_their_mean_size": 13.6}, "ωB97M-V against r²SCAN+rVV10": {"on_each_member's_sign": {"agree": 3, "disagree": 0}, "on_each_pair's_order": {"agree": 3, "disagree": 0}, "mean_difference": -0.0233, "mean_absolute_difference_as_percent_of_the_mean_size": 8.5, "mean_absolute_difference_in_changes_between_members_as_percent_of_their_mean_size": 13.6}, "RPBE against r²SCAN+rVV10": {"on_each_member's_sign": {"agree": 1, "disagree": 1, "too_close_to_tell": 1}, "on_each_pair's_order": {"agree": 2, "disagree": 0, "too_close_to_tell": 1}, "mean_difference": 0.257, "mean_absolute_difference_as_percent_of_the_mean_size": 93.9, "mean_absolute_difference_in_changes_between_members_as_percent_of_their_mean_size": 40.9}}}, {"quantity": "the reaction energy, in eV", "methods_and_checks": ["Plane-wave PAW DFT on slabs in the DFT code, with no zero-point terms. A learned potential proposed the structures, r²SCAN+rVV10 converged them, and any other method is a single point on those. This sort of step hasn't been checked against measurements. Where 17 of our saddles' energies from the gas were set against experiments, mostly for small molecules on silicon and metals, r²SCAN+rVV10 was off by 0.38 eV on average (70% of their mean size), and too low in 16. On the same structures the error was 0.30 eV (55%) in rev-vdW-DF2, 0.28 eV (51%) in RPBE. RPBE has no dispersion term, so can put a state that dispersion binds, as it does a large adsorbed molecule, far too high. The methods' agreement is therefore also counted without it."], "members": [{"member": "AlN, at a surface Al atom, with one top atom in four uncovered", "note": "Its own record lists a doubt.", "r²SCAN+rVV10": 0.15, "HSE06-D3(BJ)": 0.17, "rev-vdW-DF2": 0.08, "RPBE": -0.53, "ωB97M-V": 0.18}, {"member": "GaN, at a surface Ga atom, with one top atom in four uncovered", "r²SCAN+rVV10": -0.21, "HSE06-D3(BJ)": -0.2, "rev-vdW-DF2": -0.23, "RPBE": -0.8, "ωB97M-V": -0.17}, {"member": "InN, at a surface In atom, with one top atom in four uncovered", "r²SCAN+rVV10": -0.25, "HSE06-D3(BJ)": -0.26, "rev-vdW-DF2": -0.25, "RPBE": -0.73, "ωB97M-V": -0.24}], "agreement": {"margin": 0.03, "all methods but RPBE": {"on_each_member's_sign": {"agree": 3, "disagree": 0}, "on_each_pair's_order": {"agree": 2, "disagree": 0, "too_close_to_tell": 1}}, "all methods": {"on_each_member's_sign": {"agree": 2, "disagree": 1}, "on_each_pair's_order": {"agree": 2, "disagree": 1}}, "HSE06-D3(BJ) against r²SCAN+rVV10": {"on_each_member's_sign": {"agree": 3, "disagree": 0}, "on_each_pair's_order": {"agree": 3, "disagree": 0}, "mean_difference": 0.00667, "mean_absolute_difference_as_percent_of_the_mean_size": 6.6, "mean_absolute_difference_in_changes_between_members_as_percent_of_their_mean_size": 7.5}, "rev-vdW-DF2 against r²SCAN+rVV10": {"on_each_member's_sign": {"agree": 3, "disagree": 0}, "on_each_pair's_order": {"agree": 2, "disagree": 0, "too_close_to_tell": 1}, "mean_difference": -0.03, "mean_absolute_difference_as_percent_of_the_mean_size": 14.8, "mean_absolute_difference_in_changes_between_members_as_percent_of_their_mean_size": 17.5}, "ωB97M-V against r²SCAN+rVV10": {"on_each_member's_sign": {"agree": 3, "disagree": 0}, "on_each_pair's_order": {"agree": 3, "disagree": 0}, "mean_difference": 0.0267, "mean_absolute_difference_as_percent_of_the_mean_size": 13.1, "mean_absolute_difference_in_changes_between_members_as_percent_of_their_mean_size": 7.5}, "RPBE against r²SCAN+rVV10": {"on_each_member's_sign": {"agree": 2, "disagree": 1}, "on_each_pair's_order": {"agree": 2, "disagree": 1}, "mean_difference": -0.583, "mean_absolute_difference_as_percent_of_the_mean_size": 286.9, "mean_absolute_difference_in_changes_between_members_as_percent_of_their_mean_size": 50.0}}}]}